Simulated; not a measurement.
{"formula": "Ba2CuUO6", "space_group": "I4/m", "property": "relaxed structure and formation energy", "method": {"name": "r²SCAN+U (U = 3 eV on Cu)", "program": "dft", "known_error": "On oxides, oxysalts and halides of mono- and divalent Cu in our tests, each left out of the fit of its elements' energies, it missed measured formation enthalpies by 0.02 eV per atom on average."}, "notes": ["A learned potential took the relaxation's first steps, and DFT finished it. No distortion of lower symmetry was looked for, except any that an order of spins or orbitals brings, so the crystal may be unstable against one.", "The values with spin–orbit coupling rest on a further run, with no atom moved and the spins started along c. All the others leave it out. With Pa to Cm we haven't tested the coupling's effect on the formation energy, which can differ much between functionals.", "The hull is built from a list of measured and predicted phases of these elements, in the same method. Most of those were relaxed by a learned potential and then loosely by DFT, which in a few left the potential's cell as it was.", "The energies of the metals with a U, and of O₂, F₂ and Cl₂, each have a shift that is fitted to measured formation enthalpies.", "A label such as O1 counts that element's sites, in the structure's order.", "The formation energy is relative to bcc Ba, Cu's fitted energy, α-U and O₂'s fitted energy.", "Uranium has no stable isotope, so this crystal is radioactive.", "Its gap is called direct or indirect in the zone of the magnetic cell, which is twice as large as the crystal's primitive cell and folds its bands.", "In our tests on ten oxides and oxychlorides of divalent Cu, the gap in r²SCAN with a U missed measured ones by 0.4 eV on average, and was from 1.0 too narrow to 0.4 too wide.", "With spin–orbit coupling a gap in r²SCAN+U is usually too narrow, so it needn't be nearer the real one than the gap without.", "r²SCAN+U can choose the wrong magnetic order, or give one to a crystal that really has none."], "caution": "Some of these results are doubtful; see the notes after them.", "structure": {"cell": {"a": 5.769, "c": 8.943}, "sites": [["Ba", "4d", 0, 0.5, 0.25], ["Cu", "2a", 0, 0, 0], ["U", "2b", 0, 0, 0.5], ["O", "4e", 0, 0, 0.2735], ["O", "8h", 0.2213, 0.265, 0]], "relaxed_in": "r²SCAN+U (U = 3 eV on Cu)", "before_relaxation": {"source": "a calculated one from the Materials Project", "space_group": "I4/m", "cell": {"a": 5.826, "c": 9.027}, "sites": [["Ba", "4d", 0, 0.5, 0.25], ["Cu", "2a", 0, 0, 0], ["U", "2b", 0, 0, 0.5], ["O", "4e", 0, 0, 0.2741], ["O", "8h", 0.226, 0.2629, 0]]}}, "values": {"formation_energy_eV_per_atom": -2.92, "energy_above_hull_meV_per_atom": 16, "band_gap_eV": 1.64, "gap_is_direct": true, "least_direct_gap_eV": 1.64, "density_g_per_cm3": 7.5, "volume_Å3_per_atom": 14.88, "magnetic_order": "antiferromagnetic", "kind_of_order_is_decided_in_this_method": true, "net_moment_μB_per_formula_unit": 0.0, "formation_energy_with_spin_orbit_eV_per_atom": -2.947, "band_gap_with_spin_orbit_eV": 1.44, "dimensions_of_bonding": 3, "is_polar": false, "nearest_neighbours_Å": {"Cu–O": 1.99, "U–O": 2.03, "Ba–O": 2.89}, "neighbours": {"Ba": "12 O (4 at 2.89, 4 at 2.91 and 4 at 3.15 Å) [BaO₁₂ cuboctahedron]", "Cu": "6 O (4 at 1.99 and 2 at 2.45 Å) [CuO₆ octahedron, uneven bonds]", "U": "6 O (2 at 2.03 and 4 at 2.10 Å) [UO₆ octahedron]", "O1": "1 U at 2.03 Å, 1 Cu at 2.45 Å and 4 Ba at 2.89 Å", "O2": "1 Cu at 1.99 Å, 1 U at 2.10 Å and 4 Ba (2 at 2.91 and 2 at 3.15 Å)"}, "shortest_distances_of_other_pairs_Å": {"Ba–Cu": 3.65, "Ba–U": 3.65}, "lowest_mixture_of_other_formulas": [{"formula": "Ba2UO5", "space_group": "C2/c", "share_of_atoms": 0.8, "formation_energy_eV_per_atom": -3.466, "structure_is_from": "Alexandria"}, {"formula": "CuO", "space_group": "C2/c", "share_of_atoms": 0.2, "formation_energy_eV_per_atom": -0.813, "structure_is_from": "the Materials Project"}], "energy_above_that_mixture_meV_per_atom": 16}, "notes_on_the_results": {"notes": ["Another structure of this formula, one from the Materials Project in space group I4/mmm, lies 1 meV per atom above the crystal, which counts as a tie, and has nearly the same volume.", "The relaxed crystal is itself among the listed phases, one from the Materials Project, and the Materials Project or the COD lists a sample in its space group.", "Occupations of the d shells' natural orbitals, out of 1 for each spin, with U = 3 eV on Cu: Cu, majority 1.00 × 2, 0.99 × 2, 0.98 and minority 1.00 × 2, 0.99, 0.98, 0.35.", "The electrons with a U may settle in several states, and this is the lowest that a search found in this cell."]}, "run_times": {"relaxation_and_ground_state": ["r²SCAN+U single point, 9 runs: from 7 s (10 atoms, 4×4×4 k-mesh, light settings) to 42 s (20 atoms, 32 k-points, spin-polarised, light settings) on 4 vCPUs (AMD EPYC), summing to 3.2 min.", "r²SCAN+U single point, 3 runs (spin-polarised): from 16 s (20 atoms, 32 k-points, light settings) to 45 s (20 atoms, 216 k-points) on 16 vCPUs (AMD EPYC), summing to 80 s.", "r²SCAN+U search for the lowest filling of the orbitals, 2 runs (spin-polarised, light settings): 12 s (10 atoms, 16 k-points) and 19 s (20 atoms, 8 k-points) on 4 vCPUs (AMD EPYC).", "r²SCAN+U relaxation (10 atoms, 4×4×4 k-mesh, spin-polarised, 11 steps): 1.7 min on 4 vCPUs (AMD EPYC).", "r²SCAN+U single point with band energies, 4 runs (20 atoms, spin-polarised): from 17 s (30 k-points, bands at 12 k-points) to 59 s (216 k-points, bands at 62 k-points) on 16 vCPUs (AMD EPYC), summing to 2.9 min.", "r²SCAN+U+SOC single point with band energies, 2 runs (20 atoms, 30 k-points): 98 s (bands at 12 k-points) and 24 min (with a search for the band edges over many further k-points) on 16 vCPUs (AMD EPYC).", "Together these used 8.3 vCPU-hours."]}}